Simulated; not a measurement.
{"formula": "Cu6GeSi", "space_group": "P4/mmm", "property": "relaxed structure and formation energy", "method": {"name": "r²SCAN", "program": "dft", "known_error": "On alloys and other crystals with few anions or none in our tests, it missed measured formation enthalpies by 0.05 eV per atom and volumes by 1.5% on average. Its competing phases and elements may have used any of our builds. Put on one zero, their energies agreed within 0.13 meV per atom in nine of ten, but about one magnetic run in fifty ended in another state."}, "notes": ["A learned potential took the relaxation's first steps, and DFT finished it. No distortion of lower symmetry was looked for, except any that an order of spins or orbitals brings, so the crystal may be unstable against one.", "The hull is built from a list of measured and predicted phases of these elements, in the same method. Most of those were relaxed by a learned potential and then loosely by DFT, which in a few left the potential's cell as it was.", "In our tests the cohesive energies of 22 transition metals missed by 0.4 eV per atom on average, and a compound carries its elements' errors in proportion.", "The states at the Fermi level are averaged over about 0.1 eV.", "A label such as Cu1 counts that element's sites, in the structure's order.", "The formation energy is relative to fcc Cu, diamond Ge and diamond Si.", "Our list of phases has no other structure of this formula, so none was compared."], "structure": {"cell": {"a": 3.635, "c": 7.271}, "sites": [["Cu", "1a", 0, 0, 0], ["Cu", "1b", 0, 0, 0.5], ["Cu", "4i", 0, 0.5, 0.258], ["Ge", "1c", 0.5, 0.5, 0], ["Si", "1d", 0.5, 0.5, 0.5]], "relaxed_in": "r²SCAN", "before_relaxation": {"source": "a calculated one from the Alexandria database", "space_group": "P4/mmm", "cell": {"a": 3.683, "c": 7.366}, "sites": [["Cu", "1a", 0, 0, 0], ["Cu", "1b", 0, 0, 0.5], ["Cu", "4i", 0, 0.5, 0.2586], ["Ge", "1c", 0.5, 0.5, 0], ["Si", "1d", 0.5, 0.5, 0.5]]}}, "values": {"formation_energy_eV_per_atom": -0.002, "energy_above_hull_meV_per_atom": 48, "cohesive_energy_eV_per_atom": 3.99, "band_gap_eV": 0.0, "states_at_fermi_level_per_eV_per_atom": 0.31, "unenhanced_sommerfeld_coefficient_mJ_per_K2_per_mol_of_atoms": 0.72, "density_g_per_cm3": 8.33, "volume_Å3_per_atom": 12.01, "magnetic_order": "none", "dimensions_of_bonding": 3, "is_polar": false, "nearest_neighbours_Å": {"Cu–Cu": 2.53, "Cu–Si": 2.53, "Cu–Ge": 2.57}, "neighbours": {"Cu1": "4 Ge at 2.57 Å and 8 Cu at 2.61 Å [cuboctahedron]", "Cu2": "8 Cu at 2.53 Å and 4 Si at 2.57 Å [cuboctahedron]", "Cu3": "8 Cu (2 at 2.53, 4 at 2.57 and 2 at 2.61 Å), 2 Si at 2.53 Å and 2 Ge at 2.61 Å [cuboctahedron]", "Ge": "12 Cu (4 at 2.57 and 8 at 2.61 Å) [cuboctahedron]", "Si": "12 Cu (8 at 2.53 and 4 at 2.57 Å) [cuboctahedron]"}, "shortest_distances_of_other_pairs_Å": {"Ge–Ge": 3.64, "Ge–Si": 3.64, "Si–Si": 3.64}, "lowest_mixture_of_other_formulas": [{"formula": "Cu4Si", "space_group": "P2_13", "share_of_atoms": 0.625, "formation_energy_eV_per_atom": -0.081, "structure_is_from": "our own calculations"}, {"formula": "Cu", "share_of_atoms": 0.25}, {"formula": "Ge", "share_of_atoms": 0.125}], "energy_above_that_mixture_meV_per_atom": 48}, "notes_on_the_results": {"notes": ["The relaxed crystal is itself among the listed phases, one from Alexandria.", "No lower state came from starting with parallel spins."]}, "run_times": {"relaxation_and_ground_state": ["The learned potential PET-MAD, first guess at the structure, which DFT may not use (8 atoms): 14 s on 4 vCPUs (AMD EPYC).", "r²SCAN single point, 5 runs (8 atoms): from 6 s (100 k-points, spin-polarised) to 13 s (968 k-points) on 4 vCPUs (AMD EPYC), summing to 50 s.", "r²SCAN relaxation (8 atoms, 384 k-points, 5 steps): 12 s on 4 vCPUs (AMD EPYC).", "r²SCAN relaxation (8 atoms, 968 k-points, 6 steps): 10 s on 16 vCPUs (AMD EPYC).", "r²SCAN single point with band energies (8 atoms, 486 k-points, bands at 214 k-points): 20 s on 4 vCPUs (AMD EPYC).", "Together these used 9.1 vCPU-minutes."]}}